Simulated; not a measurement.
{"series": "Wet etching by H₂O₂, keeping its O–O bond, with 3 further water molecules: Ge–OGeH₃, with GeH₃ or OH on the centre", "what_changes": "the number of OH groups on the centre", "about": "These values are gathered from the members' own records, and the series may have further members that aren't given here. A pair of members is compared in the methods that have both. The methods disagree on it if two put it in opposite orders, each by more than any stated margin, and it's otherwise too close to tell if one is within that margin. Signs are counted likewise. A percentage is null where the mean size is within the margin. Agreement between methods doesn't show that they're right.", "quantities": [{"quantity": "the free-energy barrier at 25 °C, in kJ/mol, as the largest rise from the separate reactants, their complex or an intermediate", "methods_and_checks": ["Each cluster is a free molecule, whose name gives the bond that breaks after a dash, or as atoms 1 and 2 of its SMILES, and one step's rate isn't a film's etch rate. The functionals' values are def2-TZVPD single points by PySCF 2.15.1, in SMD water unless another continuum is named, on B3LYP-D4's structures, which a learned potential proposed, and with B3LYP-D4's vibrations. Any CCSD(T) is Psi4 1.11's DLPNO, with MP2's correction to the basis limit and ωB97M-V's solvation. The separate reactants are the cluster alone, and the etchant with its waters, each at 1 mol/L but for water, which is pure. Every method's barrier is along the path whose top is the lowest found by ωB97M-V, though it may start from a minimum beside that path, and every method's highest free energy is on that same path, which needn't be the lowest by the other methods. These calculations missed their check against measurements. ωB97M-V's barriers are 13 kJ/mol (17%) off on average for molecules in water, and order 49 of 53 clearly different pairs rightly, but its differences are about as far off as the measured ones are large. Against films' etch rates it's 27 kJ/mol (30%) off for Si, Ge and their compounds, and 44 (54%) too low for metals' oxides. It orders only 24 of 35 clear pairs of films rightly, and wrongly makes nitride faster than silica in dilute HF, and Ge slower than Si in H₂O₂."], "members": [{"member": "Ge(GeH₃)₃–OGeH₃", "note": "Direct. Its record lists a doubt.", "ωB97M-V": 107.9, "PBE0-D3(BJ)": 109.0, "r²SCAN-D4": 105.7, "LC-ωPBE-D3(BJ)": 108.8, "ωB97M-V in C-PCM": 137.2}, {"member": "Ge(GeH₃)₂(OH)–OGeH₃", "note": "Associative.", "ωB97M-V": 90.5, "PBE0-D3(BJ)": 83.9, "r²SCAN-D4": 68.7, "LC-ωPBE-D3(BJ)": 91.8, "ωB97M-V in C-PCM": 96.0}, {"member": "Ge(GeH₃)(OH)₂–OGeH₃", "note": "Associative.", "ωB97M-V": 82.5, "PBE0-D3(BJ)": 76.1, "r²SCAN-D4": 59.9, "LC-ωPBE-D3(BJ)": 86.9, "ωB97M-V in C-PCM": 76.3}, {"member": "Ge(OH)₃–OGeH₃", "note": "Associative. Its record lists a doubt.", "ωB97M-V": 55.4, "PBE0-D3(BJ)": 53.5, "r²SCAN-D4": 41.5, "LC-ωPBE-D3(BJ)": 58.9, "ωB97M-V in C-PCM": 52.4}], "agreement": {"margin": 4.0, "all methods": {"on_each_member's_sign": {"agree": 4, "disagree": 0}, "on_each_pair's_order": {"agree": 6, "disagree": 0}}, "PBE0-D3(BJ) against ωB97M-V": {"on_each_member's_sign": {"agree": 4, "disagree": 0}, "on_each_pair's_order": {"agree": 6, "disagree": 0}, "mean_difference": -3.45, "mean_absolute_difference_as_percent_of_the_mean_size": 4.8, "mean_absolute_difference_in_changes_between_members_as_percent_of_their_mean_size": 16.7}, "r²SCAN-D4 against ωB97M-V": {"on_each_member's_sign": {"agree": 4, "disagree": 0}, "on_each_pair's_order": {"agree": 6, "disagree": 0}, "mean_difference": -15.1, "mean_absolute_difference_as_percent_of_the_mean_size": 18.0, "mean_absolute_difference_in_changes_between_members_as_percent_of_their_mean_size": 41.8}, "LC-ωPBE-D3(BJ) against ωB97M-V": {"on_each_member's_sign": {"agree": 4, "disagree": 0}, "on_each_pair's_order": {"agree": 6, "disagree": 0}, "mean_difference": 2.52, "mean_absolute_difference_as_percent_of_the_mean_size": 3.0, "mean_absolute_difference_in_changes_between_members_as_percent_of_their_mean_size": 7.7}, "ωB97M-V in C-PCM against ωB97M-V": {"on_each_member's_sign": {"agree": 4, "disagree": 0}, "on_each_pair's_order": {"agree": 6, "disagree": 0}, "mean_difference": 6.4, "mean_absolute_difference_as_percent_of_the_mean_size": 13.1, "mean_absolute_difference_in_changes_between_members_as_percent_of_their_mean_size": 69.5}}}, {"quantity": "the path's highest free energy above the separate reactants at 25 °C, in kJ/mol", "methods_and_checks": ["Each cluster is a free molecule, whose name gives the bond that breaks after a dash, or as atoms 1 and 2 of its SMILES, and one step's rate isn't a film's etch rate. The functionals' values are def2-TZVPD single points by PySCF 2.15.1, in SMD water unless another continuum is named, on B3LYP-D4's structures, which a learned potential proposed, and with B3LYP-D4's vibrations. Any CCSD(T) is Psi4 1.11's DLPNO, with MP2's correction to the basis limit and ωB97M-V's solvation. The separate reactants are the cluster alone, and the etchant with its waters, each at 1 mol/L but for water, which is pure. Every method's barrier is along the path whose top is the lowest found by ωB97M-V, though it may start from a minimum beside that path, and every method's highest free energy is on that same path, which needn't be the lowest by the other methods. These calculations missed their check against measurements. ωB97M-V's barriers are 13 kJ/mol (17%) off on average for molecules in water, and order 49 of 53 clearly different pairs rightly, but its differences are about as far off as the measured ones are large. Against films' etch rates it's 27 kJ/mol (30%) off for Si, Ge and their compounds, and 44 (54%) too low for metals' oxides. It orders only 24 of 35 clear pairs of films rightly, and wrongly makes nitride faster than silica in dilute HF, and Ge slower than Si in H₂O₂."], "members": [{"member": "Ge(GeH₃)₃–OGeH₃", "ωB97M-V": 107.9, "PBE0-D3(BJ)": 109.0, "r²SCAN-D4": 105.7, "LC-ωPBE-D3(BJ)": 108.8, "ωB97M-V in C-PCM": 137.2}, {"member": "Ge(GeH₃)₂(OH)–OGeH₃", "ωB97M-V": 90.5, "PBE0-D3(BJ)": 83.9, "r²SCAN-D4": 68.7, "LC-ωPBE-D3(BJ)": 91.8, "ωB97M-V in C-PCM": 96.0}, {"member": "Ge(GeH₃)(OH)₂–OGeH₃", "ωB97M-V": 82.5, "PBE0-D3(BJ)": 76.1, "r²SCAN-D4": 59.9, "LC-ωPBE-D3(BJ)": 86.9, "ωB97M-V in C-PCM": 76.3}, {"member": "Ge(OH)₃–OGeH₃", "ωB97M-V": 55.4, "PBE0-D3(BJ)": 53.5, "r²SCAN-D4": 41.5, "LC-ωPBE-D3(BJ)": 58.9, "ωB97M-V in C-PCM": 52.4}], "agreement": {"margin": 4.0, "all methods": {"on_each_member's_sign": {"agree": 4, "disagree": 0}, "on_each_pair's_order": {"agree": 6, "disagree": 0}}, "PBE0-D3(BJ) against ωB97M-V": {"on_each_member's_sign": {"agree": 4, "disagree": 0}, "on_each_pair's_order": {"agree": 6, "disagree": 0}, "mean_difference": -3.45, "mean_absolute_difference_as_percent_of_the_mean_size": 4.8, "mean_absolute_difference_in_changes_between_members_as_percent_of_their_mean_size": 16.7}, "r²SCAN-D4 against ωB97M-V": {"on_each_member's_sign": {"agree": 4, "disagree": 0}, "on_each_pair's_order": {"agree": 6, "disagree": 0}, "mean_difference": -15.1, "mean_absolute_difference_as_percent_of_the_mean_size": 18.0, "mean_absolute_difference_in_changes_between_members_as_percent_of_their_mean_size": 41.8}, "LC-ωPBE-D3(BJ) against ωB97M-V": {"on_each_member's_sign": {"agree": 4, "disagree": 0}, "on_each_pair's_order": {"agree": 6, "disagree": 0}, "mean_difference": 2.52, "mean_absolute_difference_as_percent_of_the_mean_size": 3.0, "mean_absolute_difference_in_changes_between_members_as_percent_of_their_mean_size": 7.7}, "ωB97M-V in C-PCM against ωB97M-V": {"on_each_member's_sign": {"agree": 4, "disagree": 0}, "on_each_pair's_order": {"agree": 6, "disagree": 0}, "mean_difference": 6.4, "mean_absolute_difference_as_percent_of_the_mean_size": 13.1, "mean_absolute_difference_in_changes_between_members_as_percent_of_their_mean_size": 69.5}}}, {"quantity": "the free energy of the whole reaction with the neutral reagent, between separate molecules with no explicit water at 25 °C, in kJ/mol", "methods_and_checks": ["Each cluster is a free molecule, whose name gives the bond that breaks after a dash, or as atoms 1 and 2 of its SMILES, and one step's rate isn't a film's etch rate. The functionals' values are def2-TZVPD single points by PySCF 2.15.1, in SMD water unless another continuum is named, on B3LYP-D4's structures, which a learned potential proposed, and with B3LYP-D4's vibrations. Any CCSD(T) is Psi4 1.11's DLPNO, with MP2's correction to the basis limit and ωB97M-V's solvation. The separate reactants are the cluster alone, and the etchant with its waters, each at 1 mol/L but for water, which is pure.", "Against eight measured equilibria, ωB97M-V's net reactions are 28 kJ/mol (109%) too favourable for the four in which HF replaces a borate's OH, and 6 (47%) off on average for the rest."], "members": [{"member": "Ge(GeH₃)₃–OGeH₃", "ωB97M-V": -3.1, "PBE0-D3(BJ)": -0.5, "r²SCAN-D4": -6.2, "LC-ωPBE-D3(BJ)": 2.5, "ωB97M-V in C-PCM": 1.0}, {"member": "Ge(GeH₃)₂(OH)–OGeH₃", "ωB97M-V": 0.7, "PBE0-D3(BJ)": 3.1, "r²SCAN-D4": -2.4, "LC-ωPBE-D3(BJ)": 5.9, "CCSD(T)": 1.5, "ωB97M-V in C-PCM": 2.8}, {"member": "Ge(GeH₃)(OH)₂–OGeH₃", "ωB97M-V": 8.7, "PBE0-D3(BJ)": 10.8, "r²SCAN-D4": 6.0, "LC-ωPBE-D3(BJ)": 13.5, "CCSD(T)": 9.6, "ωB97M-V in C-PCM": 9.4}, {"member": "Ge(OH)₃–OGeH₃", "ωB97M-V": 20.0, "PBE0-D3(BJ)": 20.2, "r²SCAN-D4": 16.0, "LC-ωPBE-D3(BJ)": 23.1, "CCSD(T)": 20.0, "ωB97M-V in C-PCM": 20.9}], "agreement": {"margin": 4.0, "all methods": {"on_each_member's_sign": {"agree": 2, "disagree": 0, "too_close_to_tell": 2}, "on_each_pair's_order": {"agree": 5, "disagree": 0, "too_close_to_tell": 1}}, "PBE0-D3(BJ) against ωB97M-V": {"on_each_member's_sign": {"agree": 2, "disagree": 0, "too_close_to_tell": 2}, "on_each_pair's_order": {"agree": 5, "disagree": 0, "too_close_to_tell": 1}, "mean_difference": 1.83, "mean_absolute_difference_as_percent_of_the_mean_size": 22.5, "mean_absolute_difference_in_changes_between_members_as_percent_of_their_mean_size": 9.7}, "r²SCAN-D4 against ωB97M-V": {"on_each_member's_sign": {"agree": 2, "disagree": 0, "too_close_to_tell": 2}, "on_each_pair's_order": {"agree": 5, "disagree": 0, "too_close_to_tell": 1}, "mean_difference": -3.22, "mean_absolute_difference_as_percent_of_the_mean_size": 39.7, "mean_absolute_difference_in_changes_between_members_as_percent_of_their_mean_size": 5.0}, "LC-ωPBE-D3(BJ) against ωB97M-V": {"on_each_member's_sign": {"agree": 2, "disagree": 0, "too_close_to_tell": 2}, "on_each_pair's_order": {"agree": 5, "disagree": 0, "too_close_to_tell": 1}, "mean_difference": 4.68, "mean_absolute_difference_as_percent_of_the_mean_size": 57.5, "mean_absolute_difference_in_changes_between_members_as_percent_of_their_mean_size": 10.2}, "ωB97M-V in C-PCM against ωB97M-V": {"on_each_member's_sign": {"agree": 2, "disagree": 0, "too_close_to_tell": 2}, "on_each_pair's_order": {"agree": 5, "disagree": 0, "too_close_to_tell": 1}, "mean_difference": 1.95, "mean_absolute_difference_as_percent_of_the_mean_size": 24.0, "mean_absolute_difference_in_changes_between_members_as_percent_of_their_mean_size": 14.7}, "CCSD(T) against ωB97M-V": {"on_each_member's_sign": {"agree": 2, "disagree": 0, "too_close_to_tell": 1}, "on_each_pair's_order": {"agree": 3, "disagree": 0}, "mean_difference": 0.567, "mean_absolute_difference_as_percent_of_the_mean_size": 5.8, "mean_absolute_difference_in_changes_between_members_as_percent_of_their_mean_size": 4.7}}}]}